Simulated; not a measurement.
{"formula": "DyNiSb", "space_group": "F-43m", "property": "formation and cohesive energy", "units": {"formation energy": "eV per atom"}, "notes": ["The measured volume is a single paper's, mostly at room temperature, and other papers' can differ from it by 1 or 2%.", "These energies are for 0 K, without zero-point motion, and without spin–orbit coupling unless their method names it.", "The starting structure is a measured one from the Crystallography Open Database, with 3 atoms in the primitive cell.", "Our PAW files hold the 4f electrons of Dy in the core, as those of a trivalent ion, so its 4f moments and levels are left out unless a method treats that shell by name.", "A method without structure_from relaxed the crystal itself. Its time sums all of its runs on this crystal, with any search of magnetic orders. A method with structure_from starts from that ground state, whose runs its time leaves out, and so does one with relaxed_again_from, which then relaxes the crystal by its own method. Runs on elements and free atoms, which many crystals share, are mostly left out too. Machines differ, so like runs' times can differ severalfold. K-points are counted before symmetry."], "notes_on_several_methods": [{"methods": ["HSE06", "HSE06+D3", "HSEsol", "r²SCAN0", "r²SCANh", "HSE06, corrected for spin–orbit coupling"], "note": "Elemental Ni's magnetic order and energy are in doubt, since its d orbitals have several states. In our tests in HSE06, a ferromagnet of lower symmetry lay 0.05 eV per atom below the cubic one that was compared."}], "calculated": {"the local density approximation": [{"method": "LDA", "program": "our DFT code", "notes": ["Its PAW files were made for PBE, and in tests two programs' LDA formation energies typically differed by 0.01 eV per atom, and by 0.02 in oxides."], "values": {"formation energy": -0.988}, "volume_above_measured_percent": -5.5, "vCPU_hours": 0.02, "longest_run": "Our DFT code, LDA relaxation (3 atoms, 7×7×7 k-mesh, 5 steps): 4 s on 4 vCPUs (AMD EPYC)"}], "GGAs": [{"method": "AM05", "program": "VASP 6.6.1", "values": {"formation energy": -0.936}, "volume_above_measured_percent": -2.6}, {"method": "BLYP", "program": "our DFT code", "values": {"formation energy": -0.87}, "volume_above_measured_percent": 7.8, "vCPU_hours": 0.026, "longest_run": "Our DFT code, BLYP relaxation (3 atoms, 7×7×7 k-mesh, 6 steps): 5 s on 4 vCPUs (AMD EPYC)"}, {"method": "PBE", "program": "VASP 6.6.1", "values": {"formation energy": -0.906}, "volume_above_measured_percent": 2.2}, {"method": "PBE", "program": "our DFT code", "values": {"formation energy": -0.905}, "volume_above_measured_percent": 2.2, "vCPU_hours": 0.02, "longest_run": "Our DFT code, PBE single point (3 atoms, 5×5×5 k-mesh, spin-polarised): 4 s on 4 vCPUs (Intel Xeon)"}, {"method": "PBEsol", "program": "our DFT code", "values": {"formation energy": -0.952}, "volume_above_measured_percent": -2.5, "vCPU_hours": 0.019, "longest_run": "Our DFT code, PBEsol single point (3 atoms, 5×5×5 k-mesh, spin-polarised): 4 s on 4 vCPUs (Intel Xeon)"}, {"method": "PBEsol", "program": "VASP 6.6.1", "values": {"formation energy": -0.952}, "volume_above_measured_percent": -2.4}, {"method": "revPBE", "program": "our DFT code", "values": {"formation energy": -0.883}, "volume_above_measured_percent": 4.3, "vCPU_hours": 0.02, "longest_run": "Our DFT code, revPBE single point (3 atoms, 5×5×5 k-mesh, spin-polarised): 4 s on 4 vCPUs (Intel Xeon)"}, {"method": "RPBE", "program": "our DFT code", "values": {"formation energy": -0.876}, "volume_above_measured_percent": 5.1, "vCPU_hours": 0.022, "longest_run": "Our DFT code, RPBE single point (3 atoms, 5×5×5 k-mesh, spin-polarised): 4 s on 4 vCPUs (Intel Xeon)"}], "GGAs with dispersion forces": [{"method": "BEEF-vdW", "program": "VASP 6.6.1", "values": {"formation energy": -0.874}, "volume_above_measured_percent": 3.6}, {"method": "optB86b-vdW", "program": "VASP 6.6.1", "values": {"formation energy": -0.932}, "volume_above_measured_percent": -0.2}, {"method": "optB88-vdW", "program": "VASP 6.6.1", "values": {"formation energy": -0.931}, "volume_above_measured_percent": 1.5}, {"method": "PBE+D3", "program": "our DFT code", "values": {"formation energy": -0.946}, "volume_above_measured_percent": -1.8, "vCPU_hours": 0.022, "longest_run": "Our DFT code, PBE+D3 single point (3 atoms, 5×5×5 k-mesh, spin-polarised): 4 s on 4 vCPUs (Intel Xeon)"}, {"method": "rev-vdW-DF2", "program": "VASP 6.6.1", "values": {"formation energy": -0.931}, "volume_above_measured_percent": -0.2}, {"method": "revPBE+D3", "program": "our DFT code", "values": {"formation energy": -0.948}, "volume_above_measured_percent": -3.3, "vCPU_hours": 0.022, "longest_run": "Our DFT code, revPBE+D3 relaxation (3 atoms, 7×7×7 k-mesh, 5 steps): 5 s on 4 vCPUs (AMD EPYC)"}, {"method": "rVV10", "program": "VASP 6.6.1", "values": {"formation energy": -0.841}, "volume_above_measured_percent": 4.4}, {"method": "vdW-DF-cx", "program": "VASP 6.6.1", "values": {"formation energy": -0.944}, "volume_above_measured_percent": -1.9}, {"method": "vdW-DF2", "program": "VASP 6.6.1", "values": {"formation energy": -0.809}, "volume_above_measured_percent": 11.0}, {"method": "vdW-DF3-opt2", "program": "VASP 6.6.1", "values": {"formation energy": -0.936}, "volume_above_measured_percent": -0.4}], "meta-GGAs": [{"method": "LAK", "program": "VASP 6.6.1", "values": {"formation energy": -0.871}, "volume_above_measured_percent": 4.7}, {"method": "MS2", "program": "VASP 6.6.1", "values": {"formation energy": -0.916}, "volume_above_measured_percent": -2.4}, {"method": "revTPSS", "program": "VASP 6.6.1", "notes": ["In our tests this functional took one or more elements, which it isn't run on, to energies that seem too low by over 0.1 eV per atom. A compound could do the same."], "values": {"formation energy": -0.919}, "volume_above_measured_percent": -2.3}, {"method": "r²SCAN+D3", "program": "our DFT code", "values": {"formation energy": -1.035}, "volume_above_measured_percent": -1.7, "vCPU_hours": 0.038, "longest_run": "Our DFT code, r²SCAN+D3 single point (3 atoms, 864 k-points): 6 s on 4 vCPUs (Intel Xeon)"}, {"method": "r²SCAN+D4", "program": "our DFT code", "values": {"formation energy": -1.021}, "volume_above_measured_percent": -0.9, "vCPU_hours": 0.031, "longest_run": "Our DFT code, r²SCAN+D4 single point (3 atoms, 864 k-points): 6 s on 4 vCPUs (Intel Xeon)"}], "hybrid functionals": [{"method": "HSE06", "program": "our DFT code", "values": {"formation energy": -1.081}, "volume_above_measured_percent": -0.2, "notes_on_the_results": {"notes": ["Its formation energy is from hcp Dy (space group P6_3/mmc, with weak ferromagnetic 5d moments in HSE06), fcc Ni (space group Fm-3m, antiferromagnetic in the lowest state that our search found in HSE06, unlike the real metal) and rhombohedral Sb (space group R-3m)."]}}, {"method": "HSE06+D3", "program": "our DFT code", "values": {"formation energy": -1.179}, "volume_above_measured_percent": -5.5, "vCPU_hours": 0.64, "longest_run": "Our DFT code, HSE06+D3 relaxation (3 atoms, 5×5×5 k-mesh, 5 steps): 82 s on 16 vCPUs (Intel Xeon)"}, {"method": "HSEsol", "program": "our DFT code", "values": {"formation energy": -1.136}, "volume_above_measured_percent": -3.3, "vCPU_hours": 0.48, "longest_run": "Our DFT code, HSEsol relaxation (3 atoms, 5×5×5 k-mesh, 5 steps): 47 s on 16 vCPUs (Intel Xeon)"}, {"method": "r²SCAN0", "program": "our DFT code", "values": {"formation energy": -1.112}, "volume_above_measured_percent": -1.2, "vCPU_hours": 0.51, "longest_run": "Our DFT code, r²SCAN0 relaxation (3 atoms, 5×5×5 k-mesh, 4 steps): 36 s on 16 vCPUs (Intel Xeon)", "notes_on_the_results": {"notes": ["Its formation energy is from hcp Dy (space group P6_3/mmc, with weak ferromagnetic 5d moments in r²SCAN0), fcc Ni (space group Fm-3m, antiferromagnetic in the lowest state that our search found in r²SCAN0, unlike the real metal) and rhombohedral Sb (space group R-3m)."]}}, {"method": "r²SCANh", "program": "our DFT code", "values": {"formation energy": -1.077}, "volume_above_measured_percent": -0.6, "vCPU_hours": 0.94, "longest_run": "Our DFT code, r²SCANh single point (3 atoms, 5×5×5 k-mesh, spin-polarised): 63 s on 16 vCPUs (Intel Xeon)"}, {"method": "HSE06, corrected for spin–orbit coupling", "program": "our DFT code", "structure_from": "HSE06", "spin_orbit_shift_from": {"formation energy": "r²SCAN+SOC in VASP"}, "values": {"formation energy": -1.078}, "notes_on_the_results": {"notes": ["Its formation energy is from hcp Dy (space group P6_3/mmc, with weak ferromagnetic 5d moments in HSE06), fcc Ni (space group Fm-3m, antiferromagnetic in the lowest state that our search found in HSE06, unlike the real metal) and rhombohedral Sb (space group R-3m)."]}}]}, "without_a_value": [{"methods": ["B3LYP in our DFT code"], "why": "It ran, and gave no value of this that we count. Its report says: Elemental Sb couldn't be calculated in B3LYP, so there is no formation energy."}, {"methods": ["r²SCAN in ABINIT"], "why": "Our set-up doesn't run it."}, {"methods": ["SCAN in VASP"], "why": "Our set-up doesn't run it."}, {"methods": ["r²SCAN-L in VASP"], "why": "Our set-up doesn't run it."}, {"methods": ["OFR2 in VASP"], "why": "Our set-up doesn't run it."}]}